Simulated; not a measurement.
{"formula": "RbNa2BS3", "space_group": "Pmmn", "property": "band gap", "method": {"name": "HSE06, without phonons or spin–orbit coupling, but for the values that name the coupling", "program": "dft", "known_error": "In our tests on 150 semiconductors to which it gave 1 to 4 eV, HSE06 missed the measured gap by 0.3 eV on average, and was up to about 1 eV too narrow in ionic ones."}, "notes": ["HSE06's band edges were sought on its k-mesh, at points where the ground state's bands lie at or near their edges, and where its own levels pointed to a narrower gap. So a place that symmetry doesn't fix is usually taken from those bands, and is only rough.", "Coordinates of k are in the reciprocal axes of the conventional cell."], "values": {"band_gap_eV": 3.51, "gap_type": "indirect", "valence_top_at": "zone-boundary point k = (0, 0, 0.5)", "conduction_bottom_at": "near k = (0, 0.19, 0)", "least_direct_gap_eV": 3.63, "least_direct_gap_at": "zone-boundary point k = (0, 0, 0.5)", "band_gap_with_spin_orbit_eV": 3.51}, "structure": {"origin_choice": 2, "cell": {"a": 6.878, "b": 7.256, "c": 6.741}, "sites": [["Rb", "2a", 0.25, 0.25, 0.0807], ["Na", "4e", 0.25, 0.53, 0.6203], ["B", "2b", 0.25, 0.75, 0.2201], ["S", "2b", 0.25, 0.75, 0.9511], ["S", "4f", 0.5219, 0.25, 0.6393]], "relaxed_in": "r²SCAN+rVV10", "starting_structure": "a calculated one, made by putting other elements into a structure from the Materials Project or the Crystallography Open Database and relaxing it with the learned potential PET-OMat"}, "ground_state": {"method": "r²SCAN+rVV10", "program": "dft", "energy_above_hull_meV_per_atom": 12, "band_gap_eV": 2.83, "magnetic_order": "none"}, "notes_on_the_results": {"notes": ["Spin–orbit coupling doesn't change the gap in r²SCAN on this structure, and so is taken not to change HSE06's."]}, "run_times": {"this_property": ["HSE06 single point with band energies (14 atoms, 36 k-points, bands at 6 k-points): 39 s on 16 vCPUs (Intel Xeon).", "r²SCAN single point, 2 runs (14 atoms): 5 s (36 k-points) and 13 s (108 k-points) on 4 vCPUs.", "r²SCAN single point with band energies (14 atoms, 36 k-points, bands at 67 k-points): 8 s on 16 vCPUs (Intel Xeon).", "r²SCAN single point with band energies, 3 runs (14 atoms, 36 k-points): from 5 s (bands at 6 k-points) to 7 s (bands at 27 k-points) on 4 vCPUs (AMD EPYC), summing to 19 s.", "r²SCAN+SOC single point with band energies (14 atoms, 36 k-points, with a search for the band edges over many further k-points): 9 s on 16 vCPUs (Intel Xeon).", "Together these used 17 vCPU-minutes.", "Of these, the runs added for a study of the band edges with spin–orbit coupling (methods run: r²SCAN, r²SCAN+SOC) used 7.0 vCPU-minutes.", "A calculation may also rest on runs that weren't added for it."]}}